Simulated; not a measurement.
{"formula": "RbKPdSe2", "space_group": "Imm2", "property": "relaxed structure and formation energy", "method": {"name": "r²SCAN+rVV10", "program": "dft"}, "notes": ["A learned potential took the relaxation's first steps, and DFT finished it. No distortion of lower symmetry was looked for, except any that an order of spins or orbitals brings, so the crystal may be unstable against one.", "The hull is built from a list of measured and predicted phases of these elements, in the same method. Most of those were relaxed by a learned potential and then loosely by DFT, which in a few left the potential's cell as it was.", "In our tests the cohesive energies of 22 transition metals missed by 0.4 eV per atom on average, and a compound carries its elements' errors in proportion.", "Our list of phases has no other structure of this formula, so none was compared."], "caution": "Some of these results are doubtful; see the notes after them.", "values": {"formation_energy_eV_per_atom": -1.043, "energy_above_hull_meV_per_atom": 6, "cohesive_energy_eV_per_atom": 3.36, "band_gap_eV": 1.1, "gap_is_direct": false, "least_direct_gap_eV": 1.59, "density_g_per_cm3": 4.66, "volume_Å3_per_atom": 27.73, "magnetic_order": "none", "dimensions_of_bonding": 3, "is_polar": true, "nearest_neighbours_Å": {"Pd–Se": 2.5, "K–Se": 3.39, "Rb–Se": 3.41}, "neighbours": {"Rb": "6 Se (4 at 3.41 and 2 at 3.42 Å)", "K": "6 Se (2 at 3.39 and 4 at 3.43 Å)", "Pd": "4 Se at 2.50 Å [PdSe₄ square, angles 82 to 98°]", "Se": "2 Pd at 2.50 Å (98° apart), 3 K (1 at 3.39 and 2 at 3.43 Å) and 3 Rb (2 at 3.41 and 1 at 3.42 Å)"}, "shortest_distances_of_other_pairs_Å": {"K–Pd": 3.52, "Rb–Pd": 3.55, "Rb–Rb": 3.77, "K–K": 3.77, "Pd–Pd": 3.77, "Rb–K": 3.84}, "lowest_mixture_of_other_formulas": [{"formula": "K2PdSe2", "space_group": "Immm", "share_of_atoms": 0.5, "formation_energy_eV_per_atom": -1.051, "structure_is_from": "the Materials Project"}, {"formula": "Rb2PdSe2", "space_group": "Immm", "share_of_atoms": 0.5, "formation_energy_eV_per_atom": -1.047, "structure_is_from": "the Materials Project"}], "energy_above_that_mixture_meV_per_atom": 6}, "structure": {"cell": {"a": 3.771, "b": 7.494, "c": 9.815}, "sites": [["Rb", "2a", 0, 0, 0], ["K", "2a", 0, 0, 0.3913], ["Pd", "2b", 0, 0.5, 0.1937], ["Se", "4d", 0, 0.2181, 0.6938]], "relaxed_in": "r²SCAN+rVV10", "before_relaxation": {"source": "a calculated one from the Open Quantum Materials Database", "space_group": "Imm2", "cell": {"a": 3.842, "b": 7.585, "c": 10.052}, "sites": [["Rb", "2a", 0, 0, 0], ["K", "2a", 0, 0, 0.3931], ["Pd", "2b", 0, 0.5, 0.1957], ["Se", "4d", 0, 0.2155, 0.6957]]}}, "notes_on_the_results": {"notes": ["Through its 4 Se, Pd shares edges with 2 Pd. That count leaves out Rb and K.", "The formation energy is relative to bcc Rb, bcc K, fcc Pd (ferromagnetic in r²SCAN+rVV10, unlike the real metal; the moments lower that metal by about 10 meV per Pd atom) and trigonal Se.", "No moments survive from a start with parallel spins.", "The band gap is indirect, from a point near k = (0.47, 0, 0) to a point near k = (0.27, 0.5, 0). The least direct gap lies at a point near k = (0.24, 0.5, 0.01). Here k is in the reciprocal axes of the conventional cell.", "At its size, the gap in r²SCAN+rVV10 is typically 20 to 40% too narrow, by our tests, and can be under half the real one."], "on_the_method": {"known_error": "On compounds with a large volume per atom in our tests, it missed measured formation enthalpies by 0.06 eV per atom and volumes by 1.7% on average. Its competing phases and elements may have used any of our builds. Put on one zero, their energies agreed within 0.13 meV per atom in nine of ten, but about one magnetic run in fifty ended in another state."}}, "run_times": {"relaxation_and_ground_state": ["The learned potential PET-MAD, first guess at the structure, which DFT may not use (5 atoms): 12 s on 4 vCPUs (AMD EPYC).", "r²SCAN+rVV10 single point, 2 runs (5 atoms): 11 s (288 k-points) and 15 s (72 k-points, spin-polarised) on 4 vCPUs.", "r²SCAN+rVV10 relaxation (5 atoms, 72 k-points, 5 steps): 9 s on 4 vCPUs (AMD EPYC).", "r²SCAN+rVV10 single point with band energies, 3 runs (5 atoms, 72 k-points): from 13 s (bands at 33 k-points) to 15 s (bands at 52 k-points) on 4 vCPUs, summing to 42 s.", "Together these used 5.9 vCPU-minutes."]}}